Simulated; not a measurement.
{"formula": "CaSeO4", "space_group": "I4_1/a", "property": "point defect", "of": {"defect": "Mg on Ca's site"}, "method": {"name": "r²SCAN supercell at one k-point, searched from several starting structures in PBEsol, relaxed in VASP, given its energies by single points in our DFT code, corrected for its size, and set against HSE06's band edges", "program": "VASP 6.6.1 for the supercells' structures, with our DFT code for their energies, our DFT code for the band edges and the permittivity, and pydefect 0.10.1 for the correction", "known_error": "This sort of defect wasn't checked systematically, but donors' levels deeper than 0.1 eV were 0.4 eV from measured ones on average, and anion vacancies' 0.6 eV, and localised holes were up to 0.8 eV too deep; formation energies were 0.5 eV off for Schottky and Frenkel pairs, nearly all in halides, and a like calculation of neutral oxygen vacancies was 0.8 eV off. All those tests but the oxygen vacancies' had VASP's energies for the supercells, and not our DFT code's. The cells weren't relaxed again in our DFT code, which would usually change the energies only slightly."}, "notes": ["Charges from +2 to −2 were calculated, in a supercell of 60 atoms whose images lie 9.9 Å apart. There, at one mean-value k-point, away from Γ, VASP relaxed 18 defect structures with PBEsol, and then, with r²SCAN, the best at each charge that the defect held. A relaxation stops, often at its first step in the second functional, once it is predicted to gain under 4 meV more in the first or 8 meV in the second, and that gain is counted. One that runs out of steps may have up to 50 meV left. The size correction (after Kumagai and Oba) uses a static permittivity of 8.7 to 10.1 by axis.", "The remaining notes are on the crystal's structure and ground state.", "The gap in r²SCAN is typically 20 to 30% too narrow, by our tests."], "caution": "Some of these results are doubtful; see the notes after them.", "values": {"host_band_gap_eV": 5.78, "stable_charges": [2, 1, 0], "further_charges_may_be_stable": true, "transition_levels": [{"charges": "+2/+1", "above_valence_band_eV": null, "below_conduction_band_eV": null}, {"charges": "+1/0", "above_valence_band_eV": 1.02, "below_conduction_band_eV": 4.75, "kind": "hole localised at the defect"}], "formation_energy_with_fermi_level_at_valence_band_top_eV": {"+2": null, "+1": 0.2, "0": 1.22}, "formation_energy_with_fermi_level_in_mid_gap_eV": 1.22, "growth_for_these_energies": {"chemical_potentials_from_elements_at_0_K_eV": {"Mg": -5.25, "Ca": -6.49}, "in_equilibrium_with": ["solid CaSeO₃ from the Materials Project", "solid MgSeO₃ (structure by analogy)"]}, "unpaired_electrons": {"+2": null, "+1": 1, "0": 0}}, "structure": {"origin_choice": 2, "cell": {"a": 5.055, "c": 11.631}, "sites": [["Ca", "4a", 0, 0.25, 0.125], ["Se", "4b", 0, 0.25, 0.625], ["O", "16f", 0.1319, 0.009, 0.7014]], "relaxed_in": "r²SCAN", "starting_structure": "a calculated one from the Materials Project"}, "ground_state": {"method": "r²SCAN", "program": "our DFT code", "energy_above_hull_meV_per_atom": 0, "magnetic_order": "none"}, "notes_on_the_results": {"notes": ["Aligned by the mean electrostatic potential, HSE06's valence-band top lies 0.84 eV below r²SCAN's, and its conduction-band bottom 0.50 eV above r²SCAN's, whose gap is 4.44 eV with the supercell's settings. Unless it is said below, a deep level stays put while those edges move, so its depth changes by that edge's shift.", "The formation energies and levels are from single points in our DFT code with r²SCAN, at the same k-point, on the structures that VASP relaxed: the perfect cell's and the defect's at charges of +2, +1, 0, −1 and −2, and also as the trapped hole distorts it. The elements' energies are our DFT code's too, as the chemical potentials are. The structures, the spins, the orbitals that decide which states count and the relaxation that follows a capture are VASP's. So are r²SCAN's own gap and band edges above, and the energy by which the perfect crystal traps a carrier, which therefore compares only roughly with the energies here.", "The level (+2/+1) isn't settled, since if the localised hole comes out too deep, it comes out too near the valence band. At the level (+1/0) the hole is localised on a single O (one with 1 Ca, 1 Mg and 1 Se neighbours). Its energy is taken from the orbital that it empties, in the distorted cell with that orbital filled, since r²SCAN would spread it out, and moves with the valence-band top from r²SCAN to HSE06.", "At a charge of 0, it has 8 O at 2.28 to 2.50 Å, where Ca had 8 O at 2.44 to 2.50 Å. At a charge of +2, it has 5 O at 2.05 to 2.29 Å, where Ca had 8 O at 2.44 to 2.50 Å (of which 3 O are now 2.70 to 2.81 Å away), and lies 0.5 Å off the site, and one O atom has moved 1.0 Å off its site, and two O have formed a bond of 1.44 Å. At a charge of −2, it has 8 O at 1.91 to 2.63 Å, where Ca had 8 O at 2.44 to 2.50 Å. At a charge of +1 the defect has the localised hole. 72% of its orbital is on one O, with 11% on another O nearby. The first O's bond to Se, of 1.66 Å, lengthens by 0.08 Å, its bond to Mg, of 2.40 Å, lengthens by 0.47 Å, and its bond to Ca, of 2.43 Å, lengthens by 0.14 Å. The O moves 0.19 Å relative to those neighbours.", "By these energies the crystal can't form from O₂ at 1000 K and 1 bar (−1.10 eV for O), so the growth that needs the least of that gas is taken, whether or not it is the best.", "At a charge of −2, but for the move of the conduction-band bottom to HSE06's, electrons are bound hardly more deeply than in the perfect crystal, if at all, and may lie on the host. So that charge isn't counted. By this method a hole also traps itself in the perfect crystal, by 0.82 eV, so no more than the rest of its depth binds it to the defect. Whether a charge more negative than 0 is stable isn't known, since that turns on an energy that this method can't give.", "With the Fermi level near enough to the valence-band top its energy is below zero, so it would form until it had pushed the Fermi level back.", "An electron that might trap itself beside it wasn't sought. This Mg has its usual valence at a charge of 0, so at −2 the last electrons may be trapped on the host's atoms beside it. This Mg has no valence electron left to give once the defect's charge is 0, so at +2 the further holes are on the host's atoms. Only the nearest neighbours are listed, so longer bonds may be left out. HSE06 often makes so wide a gap too narrow, by a few tenths of an eV or, in the widest, by over 2 eV, so levels may lie further from one edge or both than is given, and one just inside the true gap may be missed. The edges' error also passes into the formation energies of charged states, and of those with a shallow or localised carrier.", "Another form of this crystal is 1 meV per atom lower, so this one may be unstable to a distortion that this supercell can't hold.", "At one or more charges, the potentials at the distant atoms, on which the correction for the supercell's size is aligned, disagree among themselves. So that correction is unusually uncertain there, and the values that it's likeliest to spoil aren't given.", "With two or more holes, this defect may have a lower structure than the search found, since the atoms around it can then bond or move in more ways than were tried. So the values that this is likeliest to change aren't given, and the others are for the structures that were found."]}, "run_times": {"this_property": ["Our DFT code, r²SCAN single point (12 atoms, 75 k-points): 6 s on 4 vCPUs (AMD EPYC).", "Our DFT code, HSE06 single point with band energies (12 atoms, 32 k-points, bands at 1 k-point): 21 s on 16 vCPUs (AMD EPYC).", "Our DFT code, r²SCAN single point with band energies (12 atoms, 128 k-points, bands at 4 k-points): 9 s on 4 vCPUs (AMD EPYC).", "Our DFT code, r²SCAN DFPT Γ-point phonons, permittivity and Born charges with their ground state (12 atoms, 75 k-points, further k-points of its own for the field's response): 24 s on 16 vCPUs (Intel Xeon).", "pydefect, finite-size charge corrections, 26 runs: 2 to 3 s each on 4 vCPUs, summing to 58 s.", "Our DFT code, r²SCAN single point, 7 runs (60 atoms, 1 k-point): from 21 s (charged cell) to 47 s (spin-polarised, charged cell) on 4 vCPUs (Intel Xeon), summing to 3.5 min.", "Our DFT code, r²SCAN single point with band energies (12 atoms, 128 k-points, bands at 15 k-points): 13 s on 4 vCPUs (Intel Xeon).", "Its runs, timed or not, include those on the perfect crystal, and any on an element, but not those behind its hull of competing phases."]}}